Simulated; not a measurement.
{"step": "CH2CO* → CHCO* + H*", "face": "Rh(111)", "about": "Part of a network of reactions for the thermal atomic layer deposition of Rh on itself. The slab was cut from the crystal at rev-vdW-DF2's lattice (a = 3.811 Å), and is 6.6 Å thick, with its lowest 50% of atoms held. In rev-vdW-DF2's tests of this slab with Cl, CO and an adatom, a finer k-mesh than the energies' moved an energy of adsorption by up to 0.01 eV (0.6%), a wider cell (where the site was the same) by 0.04 eV (2.1%), and more held layers by 0.06 eV (3.0%), where the percentages are of those energies' mean size. The clean slab has no moment in rev-vdW-DF2, but r²SCAN+rVV10 has a magnetic state that is 3 meV an atom lower, which isn't used.", "method": "Plane-wave PAW DFT in our DFT code. rev-vdW-DF2 made the structures and vibrations, from starts that learned potentials proposed, and r²SCAN+rVV10, optB88-vdW and RPBE are single points on those structures. optB88-vdW is close kin to rev-vdW-DF2, so their agreement shows little, and RPBE has no dispersion, so it binds large fragments too weakly. A star marks what is adsorbed. Each fragment is alone in its cell on a clean face, where a film that grows is crowded and rough. Energies are electronic, with no zero-point energy unless they say so. The slab is Rh64, with its lowest 32 atoms held, in a cell of 1.01 nm² by 22.5 Å, with a dipole correction. Its k-mesh is 2×2 shifted for structures and 3×3 shifted for energies, which are extrapolated from a Gaussian smearing of 0.2 eV. Each energy had a search for lower electronic states. rev-vdW-DF2's also tested for a magnet, and the other methods have spin only where it found one. Wavenumbers are with the slab held still, so by the reduced mass the stretch of a bond to one of its atoms is too low, by up to about half where that atom is much the lighter. Reactants and products are each at their lowest found, and apart, from runs that aren't among those timed here. Free molecules and solids were relaxed in rev-vdW-DF2 too, in cells and meshes of their own, and each method has one cutoff for them and the slab. Atoms count as bonded within 1.22 times the sum of their covalent radii plus 0.1 Å, and hollows of different stacking aren't told apart.", "search": "The learned potential PET-MAD began 18 scans and 40 guesses with the bonds half made, and refined the lowest, which it also tried at 24 other places. Another learned potential climbed from 32 copies of the lowest tops. DFT tried 3 of the lowest paths, and a lower one may exist. Moves between sites and conformers are taken to be faster than the step. One calculator jumped between all these structures, which is the likely cause of any warning on its trajectory's energy.", "known_errors": ["Against 15 barriers of small molecules on Ru, Rh, Ir and NiAl, derived from measurements (three are those of functionals that match molecular beams, one of them RPBE), the mean absolute error was 0.41 eV (46% of the mean size) in rev-vdW-DF2, 0.50 (55%) in r²SCAN+rVV10, 0.35 (39%) in optB88-vdW and 0.16 (18%) in RPBE. On average rev-vdW-DF2 put the 7 from the gas 0.56 eV (77%) too low, the 5 splittings on the surface 0.29 eV (31%) too low and the 3 recombinations 0.28 eV (22%) too high. In rev-vdW-DF2, 29 differences between them of over 0.2 eV (0.87 on average) were 58% off, and 86% had the right sign. So rev-vdW-DF2 missed our pass mark (0.2 eV and 25%, with differences under 50% off and 85% right in sign). RPBE met it. Trends between faces are barely tested. No measured case had a halogen, a precursor or a large ligand, or was on Mo or a silicide.", "A random 162 steps were searched again on PET-MAD alone, about three times as hard and from another seed. In rev-vdW-DF2 its top was over 0.1 eV lower (about 14% of a typical barrier) in 24, and that much higher in 11. Only 10 of the lower ones were converged saddles that lead to the products, and those were at most 0.5 eV lower.", "As a test of the program alone, VASP made r²SCAN+rVV10 single points on the same structures for 1099 steps of smaller fragments without spin. Its barriers differed from our DFT code's by a mean 0.004 eV (0.6% of their mean size), and by at most 0.03."], "outcome": "The top is a saddle that was converged on DFT's forces, with a negative curvature along its mode. DFT relaxations from its two sides gave the structures before and after it. Those could stop at 0.05 eV/Å, so either may be a shelf and no true minimum.", "top_above_the_reactants_eV": {"rev-vdW-DF2": 0.5, "r²SCAN+rVV10": 0.56, "optB88-vdW": 0.55, "RPBE": 0.4, "range": "0.16 eV, 32% of their mean size (0.06 eV without RPBE)"}, "top_above_the_free_molecule_eV": {"rev-vdW-DF2": -1.28, "r²SCAN+rVV10": -1.52, "optB88-vdW": -1.16, "RPBE": -0.41, "range": "1.11 eV, 102% of their mean size (0.36 eV without RPBE)", "signs": "agree"}, "reaction_energy_eV": {"rev-vdW-DF2": -0.17, "r²SCAN+rVV10": -0.14, "optB88-vdW": -0.12, "RPBE": -0.26, "range": "0.14 eV, 81% of their mean size (0.05 eV without RPBE)", "signs": "agree"}, "rates": {"about": "By transition-state theory, at kT/h over the highest in free energy of the top and the two sides, with no tunnelling, diffusion or count of equivalent paths. Where two fragments meet, a constant is per site, and is to be multiplied by both coverages. The adsorbate's atoms vibrate harmonically on a rigid slab, with imaginary modes and those under 50 cm⁻¹ raised to that, which understates the entropy of what is loosely bound.", "°C": [200, 300, 400], "forward": {"rev-vdW-DF2_zero_point_change_to_the_top_eV": -0.14, "rev-vdW-DF2_prefactor_over_the_top_at_300_°C_per_s": "2.5e+13", "log10_rate_constant_per_s": {"rev-vdW-DF2": [9.6, 10.3, 10.8], "r²SCAN+rVV10": [8.9, 9.7, 10.3], "optB88-vdW": [9.0, 9.8, 10.4], "RPBE": [10.6, 11.2, 11.6], "range": [1.7, 1.5, 1.3], "range_without_RPBE": [0.7, 0.6, 0.5]}}, "backward": {"rev-vdW-DF2_zero_point_change_to_the_top_eV": 0.0, "rev-vdW-DF2_prefactor_over_the_top_at_300_°C_per_s": "9.5e+12", "log10_rate_constant_per_s": {"rev-vdW-DF2": [5.8, 7.1, 8.0], "r²SCAN+rVV10": [5.4, 6.8, 7.7], "optB88-vdW": [5.8, 7.1, 8.0], "RPBE": [5.9, 7.2, 8.1], "range": [0.5, 0.4, 0.4], "range_without_RPBE": [0.4, 0.3, 0.3]}}, "from_the_gas": {"about": "Of an ideal gas that is trapped at every collision, and then either leaves or takes this step, on 15 sites a nm².", "collisions_per_site_and_s_at_10_Pa": [12000.0, 11000.0, 10000.0], "log10_chance_per_collision": {"rev-vdW-DF2": [0.0, 0.0, 0.0], "r²SCAN+rVV10": [0.0, 0.0, 0.0], "optB88-vdW": [0.0, 0.0, 0.0], "RPBE": [-0.1, -0.3, -0.7], "range": [0.1, 0.3, 0.7], "range_without_RPBE": [0.0, 0.0, 0.0]}}}, "in_rev-vdW-DF2": {"apart": {"CH2CO*": "C to 1 Rh; C to 3 Rh; O to 1 Rh", "CHCO*": "C to 2 Rh; C to 1 Rh", "H*": "H to 3 Rh"}, "along_the_path": {"before": {"eV_against_the_top_on_the_structures_mesh": -0.2, "parting_C1–H3_Å": 1.16, "bonded": "C to 2 Rh; H to 1 Rh; C to 1 Rh"}, "top": {"eV_against_the_top_on_the_structures_mesh": 0.0, "parting_C1–H3_Å": 1.54, "bonded": "C to 2 Rh; H to 1 Rh; C to 1 Rh"}, "after": {"eV_against_the_top_on_the_structures_mesh": -0.69, "parting_C1–H3_Å": 2.96, "bonded": "C to 2 Rh; H to 3 Rh; C to 1 Rh"}}, "at_the_top": {"bonds_to_the_slab_Å": {"C1–Rh(s)": [2.08, 2.09], "H3–Rh(s)": [1.62], "C4–Rh(s)": [2.02]}, "own_bonds_Å": {"C1–H2": 1.1, "C1–C4": 1.47, "C4–O5": 1.2}, "bader_charge_e": -0.27, "bader_charges_e": {"C1": -0.21, "H2": 0.09, "H3": 0.03, "C4": 0.87, "O5": -1.04}, "work_function_eV": {"clean": 5.43, "with_it": 5.55}, "d_band_centre_of_the_bonded_atoms_when_clean_eV": -1.77, "largest_move_of_a_slab_atom_Å": 0.14, "wavenumbers_cm-1": "798i 52 148 223 314 390 445 558 612 882 922 1077 1691 1884 2960", "structure_Å": "C1 0.00 0.00 1.69; H2 -0.18 -0.68 2.53; H3 1.52 -0.26 1.75; C4 -0.19 1.44 1.95; O5 -0.43 2.06 2.95; Rh(s) -1.33 -0.18 0.09; Rh(s) 1.38 -0.18 0.13; Rh(s) 0.01 2.22 0.10"}}, "notes": ["No barrier was sought between the gas and its adsorbed state."], "run_times": ["a search for a fragment's poses with the learned potential PET-MAD (69 atoms): 134 s on 16 vCPUs (AMD EPYC).", "a search for a step's saddles with the learned potential PET-MAD (69 atoms): 515 s on 16 vCPUs (AMD EPYC).", "rev-vdW-DF2 search for a saddle and its ends in our DFT code, with the learned potential PET-MAD choosing the steps (69 atoms): 513 s on 16 vCPUs (AMD EPYC).", "rev-vdW-DF2 relaxation of a slab in our DFT code (64 atoms): 27 s on 16 vCPUs (AMD EPYC).", "rev-vdW-DF2 single point on a slab in our DFT code, with a search for lower electronic states, 3 runs (64 to 69 atoms): 21 to 254 s each on 16 vCPUs (AMD EPYC).", "r²SCAN+rVV10 single point on a slab in our DFT code, with a search for lower electronic states, 2 runs (64 to 69 atoms): 103 to 121 s each on 16 vCPUs (AMD EPYC).", "optB88-vdW single point on a slab in our DFT code, with a search for lower electronic states, 2 runs (64 to 69 atoms): 43 to 45 s each on 16 vCPUs (AMD EPYC).", "RPBE single point on a slab in our DFT code, with a search for lower electronic states, 2 runs (64 to 69 atoms): 26 to 53 s each on 16 vCPUs (AMD EPYC).", "searches for saddles and their ends with a learned potential, and not DFT (69 atoms): 10 s on one shared H100.", "rev-vdW-DF2 force constants of an adsorbate by finite differences in our DFT code (69 atoms): 337 s on 16 vCPUs (AMD EPYC)."]}